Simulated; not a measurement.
{"formula": "AgPt2O6", "space_group": "P-31m", "property": "orbital make-up of the electronic states", "method": {"name": "r²SCAN, with Löwdin's projections of the states", "program": "our DFT code", "known_error": "In our tests on 61 crystals, our DFT code and VASP agreed within 0.05 eV on a centre and 1 point on a share nine times in ten, but another choice of orbitals often changes a share by 10 to 60% of itself, and typically moves a centre by 0.1 eV, or by 0.3 for an early metal's d and 0.7 for a metal's p."}, "notes": ["Our DFT code projects the states on free atoms' orbitals, made orthogonal by Löwdin's method, and our own script averages over energy, so counts and shares are approximate.", "A shell's centre is the mean energy of the middle 80% of its filled states, over all its element's atoms, and its marks are the means around their 10% and 90% points. Its count includes its share of the bonds, so a formally empty shell has one too.", "What a shell has below the lowest energy that is counted, as in the 2s bands of N, O and F, is left out, so its count can be short.", "Energies are from the Fermi level, and states are counted down to −12 eV. A shell may have gaps between its marks, so its centre is a mean and needn't be a level. Weight in a distant band can pull a mark far out, and the centre too.", "Densities of states are of both spins, and are converged to about 5%, except beside narrow peaks and in dips. Those at the Fermi level are averaged over about 0.1 eV, so beside a steep edge they take in its tail.", "The rest of the states lies in shells that aren't named, such as most elements' outer s, or in no orbital, as between the atoms. Most metals' empty p shells aren't projected on, so their neighbours' counts and shares take in part of that weight.", "These states are calculated without spin–orbit coupling, which would split Pt 5d.", "The remaining notes are on the crystal's structure and ground state.", "Without a U, r²SCAN can turn an insulating oxide or halide with moments into a metal.", "r²SCAN can give a metal moments that are too large, or that the real one lacks, and can choose the wrong order."], "values": {"filled_shells": {"Ag 4d": {"electrons_per_atom": 9.3, "centre_eV": -3.19, "lower_mark_eV": -5.4, "upper_mark_eV": -1.2}, "Pt 5d": {"electrons_per_atom": 7.4, "centre_eV": -4.53, "lower_mark_eV": -7.4, "upper_mark_eV": -0.7}, "O 2p": {"electrons_per_atom": 4.8, "centre_eV": -3.81, "lower_mark_eV": -7.1, "upper_mark_eV": -0.7}}, "states_at_the_fermi_level_per_eV_per_atom": 0.59, "mean_states_per_eV_per_atom_in_ranges_from_the_fermi_level": {"−1.5 to 0 eV": 0.78, "−0.3 to 0 eV": 0.89, "0 to 0.3 eV": 0.46, "0 to 1.5 eV": 0.22}, "shares_at_the_fermi_level_percent": {"O 2p": 60, "Pt 5d": 29, "Ag 4d": 8, "the rest": 3}, "states_at_the_fermi_level_per_eV_per_atom_of_its_element": {"Ag 4d": 0.42, "Pt 5d": 0.77, "O 2p": 0.54}}, "structure": {"cell": {"a": 5.216, "c": 4.495}, "sites": [["Ag", "1a", 0, 0, 0], ["Pt", "2d", "1/3", "2/3", 0.5], ["O", "6k", 0.367, 0, 0.2613]], "relaxed_in": "r²SCAN", "starting_structure": "a calculated one from the Alexandria database"}, "ground_state": {"method": "r²SCAN", "program": "our DFT code", "energy_above_hull_meV_per_atom": 107, "magnetic_order": "antiferromagnetic"}, "notes_on_the_results": {"notes": ["Within 1.5 eV of the Fermi level the density of states, per eV and atom and averaged over about 0.1 eV, is highest (0.97) at −0.25 eV. It stays above half of that from −0.93 to +0.18 eV. Within 1.5 eV of the Fermi level it is lowest (0.000) at the upper end of that range."]}, "run_times": {"this_property": ["Our DFT code, r²SCAN single point with density of states (18 atoms, 256 k-points, 1,800-point k-mesh for the density of states, spin-polarised): 37 s on 16 vCPUs (AMD EPYC)."]}}